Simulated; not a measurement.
{"subject": "A step of wet etching: the Ge–H bond of GeH(SiH₃)₂–H, attacked in water by water, with 3 further water molecules", "context": "The cluster is a free molecule that stands for one site of SiGe, with no lattice to hold it. The etchant is met in rinses and every aqueous bath. Clusters and etchants are crossed systematically, so this needn't be a workable etch, and one step's rate isn't a film's etch rate.", "cluster_smiles": "[SiH3][GeH:1]([SiH3])[H:2]", "etchant_smiles": "[OH2:3]", "numbered_atoms": "1 is the centre, 2 leaves it, and 3 or an atom like it attacks. Protons on N, O, S and halogens are free to move, so the names are of the starting forms.", "total_charge": 0, "method": {"search": "A learned potential (OrbMol-v2), with a correction for the solvent that we fitted to DFT, searched at random for the complexes, intermediates and saddles, with protons passing directly or by way of the other molecules. It kept only paths on which the named etchant breaks the named bond, though a water may bind the centre too, and which leave the cluster's other bonds whole. So an attack by another of the molecules, on another bond or on a capping group may be faster. Most of that search ran on a quicker network that we taught to copy the potential, which then refined the lowest. All structures are closed shells, so no path by way of radicals, or of the solid's own electrons and holes, was searched.", "structures_and_vibrations": "B3LYP-D4 in PySCF, in a C-PCM continuum of water with SMD's radii (but at least 2 Å for metals), then converged the lowest candidates, followed each saddle downhill to both its ends by relaxations in short steps, and gave the vibrations, by differences of its forces. Its basis is def2-SVP on H to F, and def2-TZVP on heavier atoms without the main groups' f functions, with diffuse functions on N, chalcogens and halogens. Every structure, vibration and energy here is from DFT or beyond. ", "energies": "Final energies are single points by PySCF, in the def2-TZVPD basis with density fitting, in SMD's continuum of water at 25 °C, with SMD18's radii for Br and I and at least 2 Å for each metal. Elements past Kr have def2's scalar-relativistic core potentials, and there is no other relativity, no spin–orbit coupling and no counterpoise correction. The second continuum is C-PCM, with 1.2 times the van der Waals radii (1.32 Å for H, and at least 2.4 Å for metals) and no surface tensions. The values in a vacuum are on the same structures. There most ions with two or more negative charges don't bind their last electrons, which only the basis holds in. CCSD(T) is a composite estimate of its basis limit in a vacuum, with ωB97M-V's solvation energy added: Hartree–Fock in quadruple zeta, MP2's correlation extrapolated from triple and quadruple zeta (both by PySCF), and Psi4's DLPNO-CCSD(T) less its local MP2 in triple zeta, with its normal cut-offs, but for a tight one on pairs and looser ones on triples. The bases are jun-cc-pV(n+d)Z for H, B to F and Al to Cl, cc-pwCVnZ for the d block, and aug-cc-pwCVnZ less its highest diffuse shell for the heavier p block, with core potentials from Cu on. The d block's outer cores and the heavier p block's d shells are correlated, and other cores are frozen. On 14 small reactions of ours, the local approximation was 0.014 eV (0.6% of their mean size) from canonical CCSD(T) on average, and at most 0.04 eV (3%), and bound every complex a little too weakly.", "charges_and_bond_orders": "Charges, Wiberg's bond orders (both in intrinsic atomic orbitals) and frontier levels are ωB97M-V's in SMD. Atoms are numbered by their lines in that point's own structure, and angles are in degrees.", "free_energies": "A free energy adds to each method's energy the zero-point and thermal terms of a rigid rotor and harmonic oscillator, with Grimme's free-rotor entropy for soft modes, at 1 mol/L. Each state is the lowest arrangement that was found for it, with no symmetry number or entropy of conformers, so values are for one bond. Changes of conformer and of hydrogen bonds, the moves of protons away from an intermediate's centre or within the reactants' and products' complexes, and a metal's uptake of water are all taken to be fast.", "barriers_and_rates": "The barrier is the largest rise in free energy along the path, from the separate reactants, their complex, or any intermediate that is reached before that rise's top. B3LYP-D4, with estimated thermal terms, judges which minima off the path are so reached. But where such a minimum seemed deep enough to raise the barrier, and its way in lay within about 30 kJ/mol of that top, ωB97M-V at 25 °C settles it for all methods. Every method's barrier is along the path that is lowest by ωB97M-V, which needn't be its own lowest. Rates are Eyring's, with no tunnelling or recrossing. The continuum is that of pure water at 25 °C at every temperature, which is a rough stand-in for a hot or concentrated bath, and its own entropy is counted in the energy. Bringing molecules together costs a gas's entropy here, so a barrier from the separate reactants probably grows too fast with temperature, by roughly 15 kJ/mol in 100 K, and these rates give no reliable activation energy."}, "known_errors": "These calculations missed their check against measurements, in every method. On 31 measured rates of molecules in water, ωB97M-V's barriers are 13 kJ/mol (17%) off on average, which is over a hundredfold in rate. It orders 49 of 53 clearly different pairs of molecules' rates rightly, but its differences are about as far off as the measured ones are large. Against 19 etch rates of Si, Ge and their compounds, each taken as one site's barrier, it's 27 kJ/mol (30%) off, and orders only 16 of 21 clear pairs rightly, so it doesn't predict selectivities. Its 22 activation energies are 30 kJ/mol (51%) too low on average. No molecule tested an oxidation, fluoride's attack on Si, or any bond of Si or Ge but Si–O, and nothing tested HfO₂, ZrO₂, a low-k film or any III–V compound but AlN. For bonds of Ge, ωB97M-V rightly makes SiGe slower than Si in TMAH, but with a barrier 40 kJ/mol (46%) too high. That of Ge in H₂O₂ is 57 (83%) too high, which wrongly makes it slower than Si there, though it really etches far faster. In our own tests, three new searches in place of the one, with an earlier and less thorough way of following them up, moved 102 barriers by 4 kJ/mol (6%) on average, 13 of them by over 10, and by at most 26. Converging and vibrating the structures again in a triple-zeta basis on every atom moved 21 smaller cases' barriers by 1.2 kJ/mol (1.4%) on average, and by at most 4. The forces leave out the grid's response. Adding it, on a finer grid, moved 34 structures' free energies by 0.3 kJ/mol on average (0.4% of a typical barrier), and by at most 3.", "separate_reactants": {"about": "The zero of every level is the cluster alone at 1 mol/L, and the etchant together with its waters at 13.8 mol/L, which is pure water's 55.3 shared among such clusters, each in the continuum.", "cluster": {"centre": "Ge2", "centre's_charge": 0.05, "centre's_neighbours": [{"atoms": "Ge2–H7", "group": "H, which leaves", "length_ang": 1.545, "bond_order": 0.97, "charge": -0.07}, {"atoms": "Ge2–Si1", "group": "SiH₃", "length_ang": 2.391, "bond_order": 1.0, "charge": 0.44, "angle_from_the_leaving_atom": 109}, {"atoms": "Ge2–Si3", "group": "SiH₃", "length_ang": 2.391, "bond_order": 1.0, "charge": 0.44, "angle_from_the_leaving_atom": 109}, {"atoms": "Ge2–H8", "group": "H", "length_ang": 1.545, "bond_order": 0.97, "charge": -0.07, "angle_from_the_leaving_atom": 107}], "highest_filled_eV": -9.633, "lowest_empty_eV": 1.108}, "etchant_with_its_waters": {"molecules": "4 H₂O", "highest_filled_eV": -11.552}}, "mechanism": "direct: no adduct of the new group was found to lie on the path", "lowest_path_found": [{"point": "the reactants' complex", "molecules": "GeSi₂H₈ + 4 H₂O", "free_energy_at_25_C_kJ_per_mol": {"ωB97M-V": 21.3, "PBE0-D3(BJ)": 21.1, "r²SCAN-D4": 21.0, "LC-ωPBE-D3(BJ)": 20.6, "CCSD(T)": 23.9, "ωB97M-V in C-PCM": 27.6}, "energy_without_thermal_terms_by_ωB97M-V_kJ_per_mol": -19.3, "centre": "Ge2", "centre's_charge": 0.05, "centre's_neighbours": [{"atoms": "Ge2–H4", "group": "H, which leaves", "length_ang": 1.546, "bond_order": 0.97, "charge": -0.07}, {"atoms": "Ge2–Si1", "group": "SiH₃", "length_ang": 2.391, "bond_order": 1.0, "charge": 0.43, "angle_from_the_leaving_atom": 109}, {"atoms": "Ge2–Si3", "group": "SiH₃", "length_ang": 2.391, "bond_order": 1.0, "charge": 0.43, "angle_from_the_leaving_atom": 109}, {"atoms": "Ge2–H12", "group": "H", "length_ang": 1.54, "bond_order": 0.97, "charge": -0.07, "angle_from_the_leaving_atom": 107}]}, {"point": "saddle 1", "what": "Between the two ends of its descents, Ge2–O7 forms, Ge2–H4 breaks, H16 moves from O5 to H4, H18 moves from O6 to O5, H22 moves from O7 to O8 and H23 moves from O8 to O6.", "unstable_mode_per_cm": "259i", "that_mode_mostly_changes": ["H4–H16", "Ge2–H4"], "free_energy_at_25_C_kJ_per_mol": {"ωB97M-V": 188.1, "PBE0-D3(BJ)": 177.1, "r²SCAN-D4": 167.7, "LC-ωPBE-D3(BJ)": 189.1, "CCSD(T)": 210.4, "ωB97M-V in C-PCM": 200.5}, "energy_without_thermal_terms_by_ωB97M-V_kJ_per_mol": 149.7, "centre": "Ge2", "centre's_charge": 0.27, "centre's_neighbours": [{"atoms": "Ge2–H4", "group": "H, which leaves", "length_ang": 1.812, "bond_order": 0.53, "charge": -0.3}, {"atoms": "Ge2–Si1", "group": "SiH₃", "length_ang": 2.387, "bond_order": 0.98, "charge": 0.44, "angle_from_the_leaving_atom": 89}, {"atoms": "Ge2–Si3", "group": "SiH₃", "length_ang": 2.392, "bond_order": 0.97, "charge": 0.41, "angle_from_the_leaving_atom": 87}, {"atoms": "Ge2–O7", "group": "OH", "length_ang": 2.097, "bond_order": 0.36, "charge": -0.95, "hydrogen_bonds_accepted": 1, "angle_from_the_leaving_atom": 172}, {"atoms": "Ge2–H12", "group": "H", "length_ang": 1.541, "bond_order": 0.93, "charge": -0.1, "angle_from_the_leaving_atom": 89}], "other_changing_bonds": [{"atoms": "H4–H16", "length_ang": 1.278, "bond_order": 0.18}, {"atoms": "O5–H16", "length_ang": 1.062, "bond_order": 0.61}, {"atoms": "O5–H18", "length_ang": 1.076, "bond_order": 0.57}, {"atoms": "O6–H18", "length_ang": 1.411, "bond_order": 0.26}]}, {"point": "the products' complex", "molecules": "GeSi₂H₈O + H₂ + 3 H₂O", "free_energy_at_25_C_kJ_per_mol": {"ωB97M-V": 29.0, "PBE0-D3(BJ)": 31.6, "r²SCAN-D4": 24.6, "LC-ωPBE-D3(BJ)": 30.9, "CCSD(T)": 33.3, "ωB97M-V in C-PCM": 32.9}, "energy_without_thermal_terms_by_ωB97M-V_kJ_per_mol": 6.7, "centre": "Ge2", "centre's_charge": 0.48, "centre's_neighbours": [{"atoms": "Ge2–H4", "group": "H₂, which leaves", "length_ang": 4.858, "bond_order": 0, "charge": 0.01}, {"atoms": "Ge2–Si1", "group": "SiH₃", "length_ang": 2.4, "bond_order": 0.97, "charge": 0.42}, {"atoms": "Ge2–Si3", "group": "SiH₃", "length_ang": 2.402, "bond_order": 0.96, "charge": 0.4}, {"atoms": "Ge2–O6", "group": "OH", "length_ang": 1.843, "bond_order": 0.73, "charge": -0.86, "hydrogen_bonds_accepted": 1}, {"atoms": "Ge2–H12", "group": "H", "length_ang": 1.543, "bond_order": 0.95, "charge": -0.08}], "imaginary_modes_counted_as_real_per_cm": ["80i"]}], "barrier": {"at_25_C_kJ_per_mol": {"ωB97M-V": 188.1, "PBE0-D3(BJ)": 177.1, "r²SCAN-D4": 167.7, "LC-ωPBE-D3(BJ)": 189.1, "CCSD(T)": 210.4, "ωB97M-V in C-PCM": 200.5}, "range_over_the_methods_kJ_per_mol": 42.7, "that_range_as_percent_of_ωB97M-V's_barrier": 23, "by_ωB97M-V_it_runs": "from the separate reactants to saddle 1", "its_parts_by_ωB97M-V_kJ_per_mol": {"energy_in_a_vacuum": 191.1, "the_continuum": -41.4, "zero_point_energy": -7.1, "thermal_enthalpy": -2.5, "minus_T_times_entropy": 48.0}, "the_same_rise_by_the_structures'_B3LYP-D4_kJ_per_mol": 190.1}, "rates": [{"celsius": 25, "barrier_by_ωB97M-V_kJ_per_mol": 188.1, "log10_of_the_rate_per_second_in_pure_water": {"ωB97M-V": -20.2, "PBE0-D3(BJ)": -18.2, "r²SCAN-D4": -16.6, "LC-ωPBE-D3(BJ)": -20.3, "CCSD(T)": -24.1, "ωB97M-V in C-PCM": -22.3}}, {"celsius": 80, "barrier_by_ωB97M-V_kJ_per_mol": 197.5, "log10_of_the_rate_per_second_in_pure_water": {"ωB97M-V": -16.3, "PBE0-D3(BJ)": -14.7, "r²SCAN-D4": -13.3, "LC-ωPBE-D3(BJ)": -16.5, "CCSD(T)": -19.6, "ωB97M-V in C-PCM": -18.2}}, {"celsius": 160, "barrier_by_ωB97M-V_kJ_per_mol": 211.2, "log10_of_the_rate_per_second_in_pure_water": {"ωB97M-V": -12.5, "PBE0-D3(BJ)": -11.2, "r²SCAN-D4": -10.1, "LC-ωPBE-D3(BJ)": -12.6, "CCSD(T)": -15.2, "ωB97M-V in C-PCM": -14.0}}], "net_reaction": {"about": "That bond's reaction with the neutral reagent, between separate molecules in the continuum with no explicit water, each at 1 mol/L but for water, which is pure. Against eight measured equilibria, ωB97M-V's net reactions are 28 kJ/mol (109%) too favourable for the four in which HF replaces a borate's OH, and 6 (47%) off on average for the rest.", "smiles": "O + [SiH3][GeH2][SiH3] >> [H][H] + [OH][GeH]([SiH3])[SiH3]", "free_energy_at_25_C_kJ_per_mol": {"ωB97M-V": 11.5, "PBE0-D3(BJ)": 16.5, "r²SCAN-D4": 6.6, "LC-ωPBE-D3(BJ)": 15.7, "CCSD(T)": 15.6, "ωB97M-V in C-PCM": 8.3}, "energy_without_thermal_terms_by_ωB97M-V_kJ_per_mol": 24.3}, "other_saddles_or_held_points": {"about": "These are the structures' own B3LYP-D4 energies, with no thermal terms, above the reactants' complex. None is on the paths above.", "list": [{"between": ["the reactants' complex", "an adduct"], "is_a_saddle": true, "energy_kJ_per_mol": 179.5, "changing_bonds_ang": ["Ge–O 2.20", "O–H 1.55", "O–H 1.03"]}]}, "starts_in_the_search": 9414, "series": ["Ge–H, with H or SiH₃ on the centre, in which what changes is the number of SiH₃ groups on the centre", "MH–H with two M′H₃ groups, in which what changes is the elements M and M′", "GeH(SiH₃)₂–H with each etchant"], "structures_ang": {"the separate cluster": ["Si -1.481 -1.152 -0.720", "Ge -0.502 0.791 0.270", "Si 1.864 0.550 0.514", "H -1.223 -2.344 0.131", "H -2.951 -0.991 -0.875", "H -0.888 -1.396 -2.061", "H -0.806 2.025 -0.609", "H -1.141 1.042 1.655", "H 2.465 1.764 1.126", "H 2.170 -0.618 1.382", "H 2.494 0.328 -0.813"], "the reactants' complex": ["Si 1.139 -2.621 0.296", "Ge -0.654 -1.354 1.241", "Si -2.568 -1.333 -0.191", "H -1.052 -1.988 2.594", "O -1.182 2.295 -0.564", "O 0.839 2.758 1.253", "O 0.517 0.698 -2.017", "O 2.416 0.923 -0.052", "H 2.383 -2.473 1.095", "H 1.413 -2.185 -1.097", "H 0.769 -4.062 0.267", "H -0.196 0.088 1.531", "H -3.618 -0.416 0.326", "H -2.188 -0.895 -1.559", "H -3.143 -2.701 -0.283", "H -1.401 3.129 -1.005", "H -0.173 1.243 -1.562", "H -0.515 2.534 0.127", "H 0.597 2.370 2.107", "H 0.127 -0.185 -2.102", "H 1.473 2.111 0.853", "H 3.220 1.289 -0.449", "H 1.796 0.775 -0.810"], "saddle 1": ["Si 1.459 2.746 1.263", "Ge 0.482 0.823 0.241", "Si 0.467 -1.218 1.487", "H -1.081 1.222 1.065", "O -2.843 0.154 -0.043", "O -1.889 -1.450 -1.685", "O 2.117 0.257 -0.945", "O 0.753 -1.655 -2.129", "H 1.208 2.716 2.729", "H 0.848 3.991 0.722", "H 2.929 2.826 1.048", "H -0.232 0.999 -1.113", "H 0.391 -0.889 2.938", "H -0.725 -2.045 1.156", "H 1.680 -2.052 1.269", "H -2.064 0.661 0.469", "H -3.337 0.828 -0.544", "H -2.402 -0.529 -0.747", "H -2.173 -2.349 -1.454", "H 2.861 -0.055 -0.408", "H 1.092 -2.515 -1.838", "H 1.350 -0.965 -1.687", "H -0.893 -1.499 -1.794"], "the products' complex": ["Si 3.183 0.475 0.641", "Ge 1.479 -0.916 -0.319", "Si 0.173 0.121 -2.048", "H 0.103 3.583 0.892", "O -3.175 -0.114 0.205", "O 0.334 -1.405 1.040", "O -1.936 -2.563 0.069", "O -1.125 0.802 1.796", "H 2.560 1.679 1.247", "H 4.140 0.901 -0.413", "H 3.919 -0.271 1.695", "H 2.043 -2.278 -0.777", "H 1.060 0.496 -3.181", "H -0.871 -0.814 -2.539", "H -0.480 1.346 -1.522", "H -2.789 -1.015 0.065", "H -1.890 0.584 1.208", "H -0.131 -0.603 1.387", "H -1.065 -2.229 0.409", "H -1.754 -2.862 -0.835", "H -3.194 0.293 -0.674", "H 0.148 3.191 0.239", "H -0.731 1.601 1.413"]}, "run_times": ["search by a learned potential (OrbMol-v2) plus a model of solvation, 4 runs (11 to 23 atoms): 15 to 1,410 s each on 16 vCPUs (AMD EPYC).", "convergence of saddles, with the descents to their ends, by B3LYP-D4 in C-PCM water, in PySCF, 3 runs (23 atoms): 510 to 2,960 s each on 8 vCPUs (AMD EPYC, Intel Xeon).", "relaxation of the lowest candidates by B3LYP-D4 in C-PCM water, in PySCF, 3 runs (23 atoms): 151 to 371 s each on 8 vCPUs (AMD EPYC).", "vibrations by B3LYP-D4 in C-PCM water, in PySCF, 3 runs (23 atoms): 414 to 534 s each on 16 vCPUs (AMD EPYC).", "relaxation of the lowest candidates by B3LYP-D4 in C-PCM water, in PySCF, 5 runs (2 to 12 atoms): 12 to 133 s each on 4 vCPUs (AMD EPYC).", "vibrations by B3LYP-D4 in C-PCM water, in PySCF, 5 runs (2 to 12 atoms): 4 to 249 s each on 4 vCPUs (AMD EPYC, Intel Xeon).", "search by a learned potential (OrbMol-v2) plus a model of solvation, 2 runs (2 to 3 atoms): 10 to 13 s each on 4 vCPUs (AMD EPYC).", "def2-TZVPD single points in PySCF, in four functionals in SMD water, and in ωB97M-V also in C-PCM and a vacuum, 8 runs (2 to 23 atoms): 5 to 532 s each on 4 vCPUs (AMD EPYC, Intel Xeon)."]}